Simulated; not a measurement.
{"series": "A molecule breaks one of a surface atom's bonds (the etchant: HCl; the proton's relay: H₂O; the atom's end groups: F₂; the atom's bonds to the solid: 2; the earlier steps: 1 × HF; the kind of bond: one to the solid)", "what_changes": "the surface and its site", "about": "These values are gathered from the members' own records, and the series may have further members that aren't given here. A pair of members is compared in the methods that have both. The methods disagree on it if two put it in opposite orders, each by more than any stated margin, and it's otherwise too close to tell if one is within that margin. Signs are counted likewise. A percentage is null where the mean size is within the margin. Agreement between methods doesn't show that they're right.", "quantities": [{"quantity": "the largest rise on the whole way from the reactants to the products, any desorption included, in eV", "methods_and_checks": ["Plane-wave PAW DFT on slabs in the DFT code, with no zero-point terms. A learned potential proposed the structures, r²SCAN+rVV10 converged them, and any other method is a single point on those. Where 17 saddles from the same search were set against experiments, mostly for small molecules on silicon and metals, r²SCAN+rVV10's energy from the gas was off by 0.38 eV on average (70% of their mean size), and too low in 16. Against seven measured activation energies of eliminations from silanes, halodisilanes and germanes in the gas, r²SCAN+rVV10 with zero-point terms was off by 0.18 eV on average (8%), and missed our mark on the changes between like reactions (0.28 eV off, or about 100% of their mean size). On those molecules ωB97M-V (7%) and CCSD(T) (5%) met our marks. The highest step of one atom's removal didn't predict the measured activation energies of eight whole etches of Si and SiO₂, and missed our mark. Three of those, all by halogens or their atoms, had a stage for which no path to a stable product was found, and the other five were off by 0.8 eV on average (about 80%). RPBE has no dispersion term, so can put a state that dispersion binds, as it does a large adsorbed molecule, far too high. The methods' agreement is therefore also counted without it. A value “on a cluster” is a hybrid's on the slab, corrected to the named method on a cluster that is cut from it, and so isn't independent of that hybrid's."], "members": [{"member": "amorphous SiO₂ with 4.1 OH per nm²; site 1; (*O)₂SiF₂; bond to *O (a back bond)", "note": "Its own record lists a doubt. In its adsorbed complex a proton is shared or has passed to a base. It includes the relay's own desorption.", "r²SCAN+rVV10": 1.21, "CCSD(T) on a cluster": 1.06, "HSE06-D3(BJ)": 1.16, "rev-vdW-DF2": 1.14, "RPBE": 1.12, "ωB97M-V": 1.05}, {"member": "α-cristobalite SiO₂(101) with 4.9 single silanols per nm²; site 1; (*O)₂SiF₂; bond to *O (a back bond)", "note": "Its own record lists a doubt. Its path starts with one bond already parted, for which no saddle was located. In its adsorbed state a proton is shared or has passed to a base. It includes the relay's own desorption. In r²SCAN+rVV10 its surface after the step lies 0.24 eV above the lowest product found, so a better way to the gas may need up to that much less.", "r²SCAN+rVV10": 1.3, "CCSD(T) on a cluster": 1.09, "HSE06-D3(BJ)": 1.29, "rev-vdW-DF2": 1.28, "RPBE": 1.24, "ωB97M-V": 1.08}], "agreement": {"margin": 0.03, "all methods but CCSD(T) on a cluster and RPBE": {"on_each_member's_sign": {"agree": 2, "disagree": 0}, "on_each_pair's_order": {"agree": 0, "disagree": 0, "too_close_to_tell": 1}}, "all methods": {"on_each_member's_sign": {"agree": 2, "disagree": 0}, "on_each_pair's_order": {"agree": 0, "disagree": 0, "too_close_to_tell": 1}}, "HSE06-D3(BJ) against r²SCAN+rVV10": {"on_each_member's_sign": {"agree": 2, "disagree": 0}, "on_each_pair's_order": {"agree": 1, "disagree": 0}, "mean_difference": -0.03, "mean_absolute_difference_as_percent_of_the_mean_size": 2.4, "mean_absolute_difference_in_changes_between_members_as_percent_of_their_mean_size": 44.4}, "rev-vdW-DF2 against r²SCAN+rVV10": {"on_each_member's_sign": {"agree": 2, "disagree": 0}, "on_each_pair's_order": {"agree": 1, "disagree": 0}, "mean_difference": -0.045, "mean_absolute_difference_as_percent_of_the_mean_size": 3.6, "mean_absolute_difference_in_changes_between_members_as_percent_of_their_mean_size": 55.6}, "ωB97M-V against r²SCAN+rVV10": {"on_each_member's_sign": {"agree": 2, "disagree": 0}, "on_each_pair's_order": {"agree": 0, "disagree": 0, "too_close_to_tell": 1}, "mean_difference": -0.19, "mean_absolute_difference_as_percent_of_the_mean_size": 15.1, "mean_absolute_difference_in_changes_between_members_as_percent_of_their_mean_size": 66.7}, "CCSD(T) on a cluster against r²SCAN+rVV10": {"on_each_member's_sign": {"agree": 2, "disagree": 0}, "on_each_pair's_order": {"agree": 0, "disagree": 0, "too_close_to_tell": 1}, "mean_difference": -0.18, "mean_absolute_difference_as_percent_of_the_mean_size": 14.3, "mean_absolute_difference_in_changes_between_members_as_percent_of_their_mean_size": 66.7}, "RPBE against r²SCAN+rVV10": {"on_each_member's_sign": {"agree": 2, "disagree": 0}, "on_each_pair's_order": {"agree": 1, "disagree": 0}, "mean_difference": -0.075, "mean_absolute_difference_as_percent_of_the_mean_size": 6.0, "mean_absolute_difference_in_changes_between_members_as_percent_of_their_mean_size": 33.3}}}, {"quantity": "the adsorption energy, in eV", "methods_and_checks": ["Plane-wave PAW DFT on slabs in the DFT code, with no zero-point terms. A learned potential proposed the structures, r²SCAN+rVV10 converged them, and any other method is a single point on those. Where 17 saddles from the same search were set against experiments, mostly for small molecules on silicon and metals, r²SCAN+rVV10's energy from the gas was off by 0.38 eV on average (70% of their mean size), and too low in 16. Against seven measured activation energies of eliminations from silanes, halodisilanes and germanes in the gas, r²SCAN+rVV10 with zero-point terms was off by 0.18 eV on average (8%), and missed our mark on the changes between like reactions (0.28 eV off, or about 100% of their mean size). On those molecules ωB97M-V (7%) and CCSD(T) (5%) met our marks. The highest step of one atom's removal didn't predict the measured activation energies of eight whole etches of Si and SiO₂, and missed our mark. Three of those, all by halogens or their atoms, had a stage for which no path to a stable product was found, and the other five were off by 0.8 eV on average (about 80%). RPBE has no dispersion term, so can put a state that dispersion binds, as it does a large adsorbed molecule, far too high. The methods' agreement is therefore also counted without it. A value “on a cluster” is a hybrid's on the slab, corrected to the named method on a cluster that is cut from it, and so isn't independent of that hybrid's."], "members": [{"member": "amorphous SiO₂ with 4.1 OH per nm²; site 1; (*O)₂SiF₂; bond to *O (a back bond)", "note": "Its own record lists a doubt. In its adsorbed complex a proton is shared or has passed to a base.", "r²SCAN+rVV10": -1.24, "CCSD(T) on a cluster": -0.97, "HSE06-D3(BJ)": -1.19, "rev-vdW-DF2": -1.17, "RPBE": -0.41, "ωB97M-V": -1.03}, {"member": "α-cristobalite SiO₂(101) with 4.9 single silanols per nm²; site 1; (*O)₂SiF₂; bond to *O (a back bond)", "note": "Its own record lists a doubt. Its path starts with one bond already parted, for which no saddle was located. In its adsorbed state a proton is shared or has passed to a base.", "r²SCAN+rVV10": -1.03, "CCSD(T) on a cluster": -0.69, "HSE06-D3(BJ)": -0.98, "rev-vdW-DF2": -0.95, "RPBE": -0.35, "ωB97M-V": -0.77}], "agreement": {"margin": 0.03, "all methods but CCSD(T) on a cluster and RPBE": {"on_each_member's_sign": {"agree": 2, "disagree": 0}, "on_each_pair's_order": {"agree": 1, "disagree": 0}}, "all methods": {"on_each_member's_sign": {"agree": 2, "disagree": 0}, "on_each_pair's_order": {"agree": 1, "disagree": 0}}, "HSE06-D3(BJ) against r²SCAN+rVV10": {"on_each_member's_sign": {"agree": 2, "disagree": 0}, "on_each_pair's_order": {"agree": 1, "disagree": 0}, "mean_difference": 0.05, "mean_absolute_difference_as_percent_of_the_mean_size": 4.4, "mean_absolute_difference_in_changes_between_members_as_percent_of_their_mean_size": 0.0}, "rev-vdW-DF2 against r²SCAN+rVV10": {"on_each_member's_sign": {"agree": 2, "disagree": 0}, "on_each_pair's_order": {"agree": 1, "disagree": 0}, "mean_difference": 0.075, "mean_absolute_difference_as_percent_of_the_mean_size": 6.6, "mean_absolute_difference_in_changes_between_members_as_percent_of_their_mean_size": 4.8}, "ωB97M-V against r²SCAN+rVV10": {"on_each_member's_sign": {"agree": 2, "disagree": 0}, "on_each_pair's_order": {"agree": 1, "disagree": 0}, "mean_difference": 0.235, "mean_absolute_difference_as_percent_of_the_mean_size": 20.7, "mean_absolute_difference_in_changes_between_members_as_percent_of_their_mean_size": 23.8}, "CCSD(T) on a cluster against r²SCAN+rVV10": {"on_each_member's_sign": {"agree": 2, "disagree": 0}, "on_each_pair's_order": {"agree": 1, "disagree": 0}, "mean_difference": 0.305, "mean_absolute_difference_as_percent_of_the_mean_size": 26.9, "mean_absolute_difference_in_changes_between_members_as_percent_of_their_mean_size": 33.3}, "RPBE against r²SCAN+rVV10": {"on_each_member's_sign": {"agree": 2, "disagree": 0}, "on_each_pair's_order": {"agree": 1, "disagree": 0}, "mean_difference": 0.755, "mean_absolute_difference_as_percent_of_the_mean_size": 66.5, "mean_absolute_difference_in_changes_between_members_as_percent_of_their_mean_size": 71.4}}}, {"quantity": "the reaction energy, in eV", "methods_and_checks": ["Plane-wave PAW DFT on slabs in the DFT code, with no zero-point terms. A learned potential proposed the structures, r²SCAN+rVV10 converged them, and any other method is a single point on those. Where 17 saddles from the same search were set against experiments, mostly for small molecules on silicon and metals, r²SCAN+rVV10's energy from the gas was off by 0.38 eV on average (70% of their mean size), and too low in 16. Against seven measured activation energies of eliminations from silanes, halodisilanes and germanes in the gas, r²SCAN+rVV10 with zero-point terms was off by 0.18 eV on average (8%), and missed our mark on the changes between like reactions (0.28 eV off, or about 100% of their mean size). On those molecules ωB97M-V (7%) and CCSD(T) (5%) met our marks. The highest step of one atom's removal didn't predict the measured activation energies of eight whole etches of Si and SiO₂, and missed our mark. Three of those, all by halogens or their atoms, had a stage for which no path to a stable product was found, and the other five were off by 0.8 eV on average (about 80%). RPBE has no dispersion term, so can put a state that dispersion binds, as it does a large adsorbed molecule, far too high. The methods' agreement is therefore also counted without it. A value “on a cluster” is a hybrid's on the slab, corrected to the named method on a cluster that is cut from it, and so isn't independent of that hybrid's."], "members": [{"member": "amorphous SiO₂ with 4.1 OH per nm²; site 1; (*O)₂SiF₂; bond to *O (a back bond)", "note": "Its own record lists a doubt. In its adsorbed complex a proton is shared or has passed to a base. It's to the lowest product found. The path's own is -0.03 eV in r²SCAN+rVV10.", "r²SCAN+rVV10": -0.13, "CCSD(T) on a cluster": 0.0, "HSE06-D3(BJ)": -0.11, "rev-vdW-DF2": -0.11, "RPBE": 0.01, "ωB97M-V": -0.08}, {"member": "α-cristobalite SiO₂(101) with 4.9 single silanols per nm²; site 1; (*O)₂SiF₂; bond to *O (a back bond)", "note": "Its own record lists a doubt. In its adsorbed state a proton is shared or has passed to a base. It's to the lowest product found, which is at another bond or site than the path. The path's own is +0.26 eV in r²SCAN+rVV10.", "r²SCAN+rVV10": 0.02, "CCSD(T) on a cluster": 0.12, "HSE06-D3(BJ)": 0.02, "rev-vdW-DF2": 0.03, "RPBE": 0.25, "ωB97M-V": 0.06}], "agreement": {"margin": 0.03, "all methods but CCSD(T) on a cluster and RPBE": {"on_each_member's_sign": {"agree": 1, "disagree": 0, "too_close_to_tell": 1}, "on_each_pair's_order": {"agree": 1, "disagree": 0}}, "all methods": {"on_each_member's_sign": {"agree": 0, "disagree": 0, "too_close_to_tell": 2}, "on_each_pair's_order": {"agree": 1, "disagree": 0}}, "HSE06-D3(BJ) against r²SCAN+rVV10": {"on_each_member's_sign": {"agree": 1, "disagree": 0, "too_close_to_tell": 1}, "on_each_pair's_order": {"agree": 1, "disagree": 0}, "mean_difference": 0.01, "mean_absolute_difference_as_percent_of_the_mean_size": 13.3, "mean_absolute_difference_in_changes_between_members_as_percent_of_their_mean_size": 13.3}, "rev-vdW-DF2 against r²SCAN+rVV10": {"on_each_member's_sign": {"agree": 1, "disagree": 0, "too_close_to_tell": 1}, "on_each_pair's_order": {"agree": 1, "disagree": 0}, "mean_difference": 0.015, "mean_absolute_difference_as_percent_of_the_mean_size": 20.0, "mean_absolute_difference_in_changes_between_members_as_percent_of_their_mean_size": 6.7}, "ωB97M-V against r²SCAN+rVV10": {"on_each_member's_sign": {"agree": 1, "disagree": 0, "too_close_to_tell": 1}, "on_each_pair's_order": {"agree": 1, "disagree": 0}, "mean_difference": 0.045, "mean_absolute_difference_as_percent_of_the_mean_size": 60.0, "mean_absolute_difference_in_changes_between_members_as_percent_of_their_mean_size": 6.7}, "CCSD(T) on a cluster against r²SCAN+rVV10": {"on_each_member's_sign": {"agree": 0, "disagree": 0, "too_close_to_tell": 2}, "on_each_pair's_order": {"agree": 1, "disagree": 0}, "mean_difference": 0.115, "mean_absolute_difference_as_percent_of_the_mean_size": 153.3, "mean_absolute_difference_in_changes_between_members_as_percent_of_their_mean_size": 20.0}, "RPBE against r²SCAN+rVV10": {"on_each_member's_sign": {"agree": 0, "disagree": 0, "too_close_to_tell": 2}, "on_each_pair's_order": {"agree": 1, "disagree": 0}, "mean_difference": 0.185, "mean_absolute_difference_as_percent_of_the_mean_size": 246.7, "mean_absolute_difference_in_changes_between_members_as_percent_of_their_mean_size": 60.0}}}]}